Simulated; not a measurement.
{"material": "amorphous La₆₈Hf₂₄Si₈ oxide", "family": "amorphous high-κ oxides", "design": {"base": "La", "second": "Hf", "second_percent": 24, "third": "Si", "third_percent": 8, "fourth": null, "fourth_percent": 0, "nitrogen": 0}, "nominal_atomic_percent": {"Hf": 9.02, "La": 25.56, "O": 62.41, "Si": 3.01}, "method": "One cell of this glass, which learned potentials quenched from the melt and DFT then relaxed. One cell's values scatter about the glass's. Springs kept the hot anions from pairing. So fast a quench leaves more disorder than a real glass has, and the composition may really crystallise or unmix. VASP then calculated the cells in r²SCAN+rVV10 at one k-point, without spin. A cell counts as relaxed if no force is over 0.15 eV/Å. A learned potential proposes how the ions follow a strain or a field, and directions in which it slides are pinned. That can leave one cell's modulus a fifth too high. The moduli are Voigt's averages, an upper bound. Neighbours are counted within 1.32 times the cation's usual distance to its three nearest anions, and their means are over the cations. The mean bond length averages each kind of bond's median. The formation energy is from the elements' crystals and molecules, whose runs had their own cutoff and k-meshes, with no correction. The electrons' responses are plain r²SCAN's. The spectrum is of independent electrons on a finer mesh, with the empty bands raised by HSE06's shift. Tauc's line is fitted where α is 30,000 to 200,000 per cm, and no gap is given where it ends well below the cells' lowest transitions. The index is at 633 nm, from ε∞ in a finite field, with that spectrum's dispersion.", "check_against_measurements": {"summary": "Against measurements on dense films and bulk glasses of oxides and oxynitrides, this method's mean error, and its root-mean-square error in a change, were: density 1% low and 5% (45 cases); Young's modulus 18% low and 21% (29 cases); index 1% high and 3% (34 cases); dielectric constant κ 3% low and 37% (76 cases); Tauc gap 13% low and 23% (31 cases, and 1 with no value). Over amorphous materials of all sorts, they were 1% high and 2% for 50 bond lengths, and 1% high and 13% for 53 coordination numbers. No formation energy or thermal conductivity was compared.", "properties": {"density": {"bar": "met", "least_change_taken_as_resolved": "12%"}, "Young's modulus": {"bar": "missed, with an error in a change of 21% (23% among films), against a bar of 11% and 64% for predicting no change", "least_change_taken_as_resolved": "26%"}, "refractive index": {"bar": "missed, with an error in a change of 4.1% among films, against a bar of 3.5% and 19% for predicting no change", "least_change_taken_as_resolved": "7%"}, "dielectric constant κ": {"bar": "missed, with an error in a change of 37% (45% among films), against a bar of 15% and 90% for predicting no change", "least_change_taken_as_resolved": "57%"}, "Tauc gap": {"bar": "missed, with an error in a change of 23%, against a bar of 9% and 39% for predicting no change", "least_change_taken_as_resolved": "26%"}, "mean bond length": {"bar": "missed, with an error in a change of 2.7% among films, against a bar of 2% and 22% for predicting no change", "least_change_taken_as_resolved": "4%"}, "mean coordination number": {"bar": "missed, with an error in a change of 13% (15% among films), against a bar of 10% and 69% for predicting no change", "least_change_taken_as_resolved": "17%"}}}, "known_limit": "In the comparison with measurements, five of nine films with much La or Zr had a calculated κ of 1.6 to 1.8 times the measured one, though two of LaLuO₃ had a third too little. So a rise in κ that comes from adding either may not be real.", "atoms_in_the_cell": {"Hf": 9, "La": 26, "O": 63, "Si": 3}, "density_g_per_cm3": 6.742, "youngs_modulus_gpa": 84.446, "mean_coordination": 6.447, "mean_bond_length_angstrom": 2.354, "formation_energy_ev_per_atom": -3.699, "static_dielectric_constant": 23.997, "refractive_index": 2.036, "tauc_gap_ev": 5.214, "bulk_modulus_gpa": 81.58, "shear_modulus_gpa": 31.807, "electronic_dielectric_constant": 4.025, "hse06_gap_between_levels_at_gamma_ev": 4.617, "failures": [], "structure_from_the_learned_potential": {"cubic_cell_side_angstrom": 11.641, "positions_angstrom": {"Hf": [[0.233, 10.714, 10.92], [6.531, 10.015, 1.537], [2.655, 3.218, 8.289], [5.381, 6.586, 1.474], [4.116, 9.707, 3.69], [8.91, 4.747, 0.386], [6.184, 0.473, 4.186], [8.177, 1.025, 6.743], [3.541, 6.071, 7.924]], "La": [[0.196, 4.29, 6.3], [0.388, 2.436, 10.679], [9.063, 3.664, 8.74], [3.137, 4.652, 0.02], [9.968, 8.327, 0.917], [3.372, 6.425, 4.22], [6.276, 4.376, 6.208], [8.224, 6.425, 3.7], [0.277, 6.791, 9.409], [1.237, 8.978, 6.0], [9.69, 2.798, 3.959], [5.8, 3.236, 10.099], [5.979, 8.435, 6.535], [3.885, 0.718, 0.537], [8.996, 0.671, 0.942], [3.042, 9.389, 9.084], [0.281, 0.675, 7.002], [9.135, 6.877, 6.9], [4.932, 0.45, 7.482], [2.229, 8.694, 0.94], [0.668, 11.539, 2.77], [6.925, 6.808, 9.976], [9.36, 10.342, 4.429], [2.989, 2.074, 4.525], [9.377, 9.908, 8.688], [6.344, 3.341, 2.392]], "O": [[11.442, 0.734, 0.465], [4.536, 6.143, 6.161], [4.18, 11.576, 4.615], [2.266, 5.186, 9.42], [6.541, 0.668, 2.156], [7.08, 6.429, 5.561], [5.359, 0.773, 9.923], [6.233, 10.102, 3.624], [0.484, 6.765, 0.419], [6.474, 8.174, 0.71], [5.377, 2.368, 4.456], [7.657, 5.274, 7.966], [4.817, 2.901, 0.565], [7.777, 4.16, 4.22], [3.344, 6.725, 1.132], [4.847, 7.329, 8.721], [7.763, 1.655, 10.589], [8.466, 8.581, 5.356], [6.92, 2.375, 7.623], [10.602, 5.313, 7.991], [0.939, 4.15, 0.873], [7.006, 10.903, 11.341], [10.598, 7.784, 3.445], [0.177, 9.779, 1.223], [7.746, 8.231, 8.261], [4.852, 9.982, 7.88], [9.665, 11.309, 6.806], [7.605, 4.486, 10.531], [10.357, 5.444, 4.618], [2.198, 9.502, 3.149], [2.405, 4.565, 6.693], [1.857, 10.552, 7.537], [6.638, 11.384, 6.085], [10.29, 5.441, 1.772], [2.995, 1.735, 6.971], [4.895, 7.821, 3.093], [8.538, 9.98, 2.02], [8.101, 1.161, 4.685], [2.8, 2.527, 10.221], [0.868, 5.859, 2.906], [0.863, 6.74, 5.215], [0.634, 2.325, 4.971], [10.835, 8.276, 7.802], [4.754, 5.076, 2.828], [2.33, 10.907, 11.15], [9.921, 10.032, 10.952], [9.141, 6.676, 11.092], [2.578, 1.252, 2.413], [4.544, 4.17, 8.304], [3.658, 8.652, 5.344], [10.243, 3.85, 10.792], [7.547, 11.519, 8.673], [5.233, 5.63, 11.281], [0.947, 8.847, 10.301], [0.65, 2.831, 8.244], [10.136, 0.732, 2.97], [0.062, 10.735, 4.975], [8.655, 3.022, 1.596], [9.658, 2.496, 6.602], [7.282, 5.583, 1.652], [2.11, 7.518, 7.911], [11.405, 0.249, 9.341], [4.442, 10.219, 1.57]], "Si": [[11.445, 6.53, 4.004], [6.936, 0.337, 10.113], [0.236, 5.5, 1.402]]}}, "structure_relaxed_by_dft": {"cubic_cell_side_angstrom": 11.583, "positions_angstrom": {"Hf": [[0.244, 10.67, 10.877], [6.483, 9.94, 1.521], [2.612, 3.226, 8.222], [5.365, 6.534, 1.484], [4.099, 9.661, 3.669], [8.882, 4.709, 0.387], [6.122, 0.468, 4.158], [8.09, 0.979, 6.714], [3.532, 6.057, 7.864]], "La": [[0.177, 4.289, 6.239], [0.414, 2.43, 10.639], [9.026, 3.619, 8.686], [3.129, 4.626, 0.018], [9.895, 8.283, 0.915], [3.341, 6.41, 4.159], [6.235, 4.334, 6.153], [8.161, 6.413, 3.669], [0.261, 6.744, 9.368], [1.35, 8.986, 6.006], [9.648, 2.745, 3.936], [5.765, 3.198, 9.974], [6.009, 8.442, 6.445], [3.925, 0.702, 0.516], [8.961, 0.618, 0.91], [3.106, 9.307, 9.121], [0.299, 0.687, 6.972], [9.091, 6.848, 6.877], [4.749, 0.376, 7.391], [2.189, 8.626, 0.97], [0.704, 11.502, 2.764], [6.895, 6.768, 9.929], [9.374, 10.26, 4.405], [2.962, 2.162, 4.46], [9.355, 9.867, 8.655], [6.323, 3.304, 2.36]], "O": [[11.409, 0.748, 0.478], [4.508, 6.117, 6.106], [4.108, 11.533, 4.571], [2.231, 5.149, 9.353], [6.423, 0.65, 2.111], [7.051, 6.377, 5.541], [5.296, 0.751, 9.818], [6.19, 10.048, 3.612], [0.497, 6.725, 0.395], [6.477, 8.099, 0.703], [5.352, 2.371, 4.457], [7.606, 5.237, 7.951], [4.802, 2.892, 0.53], [7.754, 4.129, 4.18], [3.316, 6.665, 1.225], [4.796, 7.271, 8.754], [7.72, 1.61, 10.519], [8.34, 8.569, 5.328], [6.87, 2.356, 7.599], [10.548, 5.29, 7.938], [0.951, 4.125, 0.925], [6.897, 10.809, 11.26], [10.524, 7.831, 3.439], [0.159, 9.745, 1.244], [7.74, 8.197, 8.242], [4.896, 9.885, 7.913], [9.609, 11.235, 6.752], [7.556, 4.433, 10.516], [10.294, 5.49, 4.62], [2.171, 9.326, 3.202], [2.379, 4.547, 6.595], [2.035, 10.585, 7.543], [6.524, 11.319, 6.056], [10.236, 5.445, 1.783], [2.887, 1.753, 6.874], [4.944, 7.766, 3.112], [8.473, 9.917, 2.018], [8.04, 1.109, 4.646], [2.808, 2.514, 10.132], [0.867, 5.906, 2.911], [0.864, 6.783, 5.217], [0.587, 2.362, 4.854], [10.785, 8.255, 7.755], [4.733, 5.017, 2.847], [2.332, 10.84, 11.124], [9.845, 10.053, 10.94], [9.128, 6.641, 11.022], [2.598, 1.261, 2.373], [4.511, 4.144, 8.213], [3.708, 8.647, 5.355], [10.228, 3.848, 10.729], [7.517, 11.438, 8.596], [5.186, 5.615, 11.239], [0.91, 8.808, 10.261], [0.613, 2.844, 8.207], [10.092, 0.673, 2.952], [0.151, 10.736, 4.994], [8.647, 2.976, 1.579], [9.588, 2.454, 6.578], [7.256, 5.541, 1.633], [2.114, 7.51, 7.895], [11.346, 0.247, 9.29], [4.383, 10.089, 1.556]], "Si": [[11.382, 6.581, 4.01], [6.871, 0.303, 10.024], [0.245, 5.489, 1.417]]}}, "run_times": ["melt and quench on the learned potential PET-MAD-S 1.6 (with VASP's single points, to correct its pressure), 6 runs (96 to 101 atoms): 10,901 to 15,154 s each on 4 vCPUs (AMD EPYC).", "r²SCAN+rVV10 relaxation in VASP, 6 runs (96 to 101 atoms): 840 to 1,819 s each on 16 vCPUs (AMD EPYC).", "r²SCAN response to a field in VASP, 4 runs (101 atoms): 2,011 to 5,510 s each on 16 vCPUs (AMD EPYC, Intel Xeon).", "r²SCAN+rVV10 force constants in VASP, 4 runs (101 atoms): 1,359 to 2,274 s each on 16 vCPUs (AMD EPYC, Intel Xeon).", "r²SCAN+rVV10 elastic constants in VASP, 6 runs (96 to 101 atoms): 1,821 to 5,592 s each on 16 vCPUs (AMD EPYC, Intel Xeon).", "HSE06 levels in VASP, 4 runs (101 atoms): 359 to 622 s each on 16 vCPUs (AMD EPYC, Intel Xeon).", "r²SCAN optical spectrum in VASP, 4 runs (101 atoms): 1,733 to 1,915 s each on 16 vCPUs (AMD EPYC)."]}